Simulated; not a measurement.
{"step": "cyclo[C(CCH)CCHCHCH]* → cyclo[C(C)CCHCHCH]* + CH*", "face": "NiSi(111)", "about": "Part of a network of reactions for the thermal atomic layer deposition of NiSi on itself. The slab was cut from the crystal at rev-vdW-DF2's lattice (a = 5.156, b = 3.364, c = 5.600 Å), and is 8.2 Å thick, with its lowest 57% of atoms held and Ni and Si outermost. In rev-vdW-DF2 it had the lowest surface energy, by only 1 to 3%, of 39 endings of 9 low-index faces that aren't polar, each in its smallest cell, at chemical potentials midway between those of the film's equilibria with its two neighbouring solids. In rev-vdW-DF2's tests of this slab with Cl, CO and an adatom, a finer k-mesh than the energies' moved an energy of adsorption by up to 0.01 eV (0.8%), a wider cell (where the site was the same) by 0.009 eV (0.7%), and more held layers by 0.03 eV (2.3%), where the percentages are of those energies' mean size.", "method": "Plane-wave PAW DFT in our DFT code. rev-vdW-DF2 made the structures and vibrations, from starts that learned potentials proposed, and r²SCAN+rVV10, optB88-vdW and RPBE are single points on those structures. optB88-vdW is close kin to rev-vdW-DF2, so their agreement shows little, and RPBE has no dispersion, so it binds large fragments too weakly. A star marks what is adsorbed. Each fragment is alone in its cell on a clean face, where a film that grows is crowded and rough. Energies are electronic, with no zero-point energy unless they say so. The slab is Ni42Si48, with its lowest 51 atoms held, in a cell of 1.16 nm² by 25 Å, with a dipole correction. Its k-mesh is 2×2 shifted for structures and 3×3 shifted for energies, which are extrapolated from a Gaussian smearing of 0.2 eV. Each energy had a search for lower electronic states. rev-vdW-DF2's also tested for a magnet, and the other methods have spin only where it found one. Wavenumbers are with the slab held still, so by the reduced mass the stretch of a bond to one of its atoms is too low, by up to about half where that atom is much the lighter. Reactants and products are each at their lowest found, and apart, from runs that aren't among those timed here. Atoms count as bonded within 1.22 times the sum of their covalent radii plus 0.1 Å, and hollows of different stacking aren't told apart.", "search": "The learned potential PET-MAD began 18 scans and 40 guesses with the bonds half made, and refined the lowest, which it also tried at 24 other places. Another learned potential climbed from 32 copies of the lowest tops. DFT tried 4 of the lowest paths, and a lower one may exist. Moves between sites and conformers are taken to be faster than the step. One calculator jumped between all these structures, which is the likely cause of any warning on its trajectory's energy.", "known_errors": ["Against 15 barriers of small molecules on Ru, Rh, Ir and NiAl, derived from measurements (three are those of functionals that match molecular beams, one of them RPBE), the mean absolute error was 0.41 eV (46% of the mean size) in rev-vdW-DF2, 0.50 (55%) in r²SCAN+rVV10, 0.35 (39%) in optB88-vdW and 0.16 (18%) in RPBE. On average rev-vdW-DF2 put the 7 from the gas 0.56 eV (77%) too low, the 5 splittings on the surface 0.29 eV (31%) too low and the 3 recombinations 0.28 eV (22%) too high. In rev-vdW-DF2, 29 differences between them of over 0.2 eV (0.87 on average) were 58% off, and 86% had the right sign. So rev-vdW-DF2 missed our pass mark (0.2 eV and 25%, with differences under 50% off and 85% right in sign). RPBE met it. Trends between faces are barely tested. No measured case had a halogen, a precursor or a large ligand, or was on Mo or a silicide.", "A random 162 steps were searched again on PET-MAD alone, about three times as hard and from another seed. In rev-vdW-DF2 its top was over 0.1 eV lower (about 14% of a typical barrier) in 24, and that much higher in 11. Only 10 of the lower ones were converged saddles that lead to the products, and those were at most 0.5 eV lower.", "As a test of the program alone, VASP made r²SCAN+rVV10 single points on the same structures for 1099 steps of smaller fragments without spin. Its barriers differed from our DFT code's by a mean 0.004 eV (0.6% of their mean size), and by at most 0.03."], "outcome": "The top is a saddle that was converged on DFT's forces, with a negative curvature along its mode. DFT relaxations from its two sides gave the structures before and after it. Those could stop at 0.05 eV/Å, so either may be a shelf and no true minimum.", "top_above_the_reactants_eV": {"rev-vdW-DF2": 2.06, "r²SCAN+rVV10": 2.15, "optB88-vdW": 2.09, "RPBE": 2.2, "range": "0.14 eV, 7% of their mean size (0.09 eV without RPBE)"}, "reaction_energy_eV": {"rev-vdW-DF2": 0.37, "r²SCAN+rVV10": 0.11, "optB88-vdW": 0.52, "RPBE": 0.64, "range": "0.53 eV, 129% of their mean size (0.41 eV without RPBE)", "signs": "agree"}, "rates": {"about": "By transition-state theory, at kT/h over the highest in free energy of the top and the two sides, with no tunnelling, diffusion or count of equivalent paths. Where two fragments meet, a constant is per site, and is to be multiplied by both coverages. The adsorbate's atoms vibrate harmonically on a rigid slab, with imaginary modes and those under 50 cm⁻¹ raised to that, which understates the entropy of what is loosely bound.", "°C": [200, 300, 400], "forward": {"rev-vdW-DF2_zero_point_change_to_the_top_eV": -0.09, "rev-vdW-DF2_prefactor_over_the_top_at_300_°C_per_s": "5.7e+12", "log10_rate_constant_per_s": {"rev-vdW-DF2": [-8.3, -4.5, -1.9], "r²SCAN+rVV10": [-9.2, -5.3, -2.6], "optB88-vdW": [-8.6, -4.9, -2.2], "RPBE": [-9.8, -5.8, -3.0], "range": [1.5, 1.3, 1.1], "range_without_RPBE": [0.9, 0.8, 0.7]}}, "backward": {"rev-vdW-DF2_zero_point_change_to_the_top_eV": -0.05, "rev-vdW-DF2_prefactor_over_the_top_at_300_°C_per_s": "3.1e+13", "log10_rate_constant_per_s": {"rev-vdW-DF2": [-4.0, -0.9, 1.3], "r²SCAN+rVV10": [-7.7, -4.0, -1.3], "optB88-vdW": [-2.8, 0.1, 2.1], "RPBE": [-2.7, 0.2, 2.2], "range": [5.0, 4.2, 3.5], "range_without_RPBE": [4.9, 4.1, 3.4]}}}, "in_rev-vdW-DF2": {"apart": {"cyclo[C(CCH)CCHCHCH]*": "C to 2 Si; C to 1 Ni and 1 Si; C to 1 Si", "CH*": "C to 1 Ni and 3 Si", "cyclo[C(C)CCHCHCH]*": "C to 1 Ni and 2 Si; C to 1 Ni; C to 1 Ni and 1 Si; C to 1 Si"}, "along_the_path": {"before": {"eV_against_the_top_on_the_structures_mesh": -0.69, "parting_C1–C3_Å": 1.57, "bonded": "C to 1 Ni and 2 Si (×2); C to 1 Si; C to 1 Ni and 1 Si"}, "top": {"eV_against_the_top_on_the_structures_mesh": 0.0, "parting_C1–C3_Å": 2.52, "bonded": "C to 1 Ni and 2 Si (×2); C to 1 Si; C to 1 Ni and 1 Si"}, "after": {"eV_against_the_top_on_the_structures_mesh": -0.65, "parting_C1–C3_Å": 3.6, "bonded": "C to 2 Ni and 1 Si; C to 1 Ni and 2 Si; C to 1 Si; C to 1 Ni and 1 Si"}}, "at_the_top": {"bonds_to_the_slab_Å": {"C1–Si(s)": [1.83, 2.39], "C1–Ni(s)": [1.86], "C3–Si(s)": [1.87, 1.88], "C3–Ni(s)": [2.08], "C4–Si(s)": [2.12], "C5–Si(s)": [1.91], "C5–Ni(s)": [2.19]}, "own_bonds_Å": {"C3–C4": 1.5, "C4–C5": 1.53, "C5–C6": 1.41, "C6–C8": 1.43, "C4–C10": 1.46, "C8–C10": 1.38}, "bader_charge_e": -3.48, "bader_charges_e": {"C1": -1.06, "C3": -1.46, "C4": -0.34, "C5": -0.76, "C6": -0.03, "C8": -0.03, "C10": -0.03}, "work_function_eV": {"clean": 4.92, "with_it": 4.33}, "d_band_centre_of_the_bonded_atoms_when_clean_eV": -2.04, "largest_move_of_a_slab_atom_Å": 0.48, "wavenumbers_cm-1": "25i 76 144 198 238 269 316 437 499 557 615 622 673 725 738 753 793 809 846 905 911 1037 1051 1100 1158 1207 1311 1369 1468 3057 3100 3108 3127", "structure_Å": "C1 0.00 0.00 0.70; H2 0.05 -0.29 1.75; C3 0.93 -2.30 0.25; C4 0.79 -3.45 1.19; C5 -0.51 -4.26 1.08; C6 -0.91 -4.52 2.40; H7 -1.76 -5.15 2.68; C8 0.01 -3.94 3.33; H9 -0.06 -4.02 4.41; C10 1.01 -3.30 2.63; H11 1.84 -2.73 3.04; Si(s) -0.66 -1.88 -0.64; Ni(s) -1.52 0.23 -0.36; Si(s) 0.85 1.21 -0.37; Ni(s) 1.55 -3.04 -1.60; Si(s) 2.54 -1.44 -0.23; Si(s) 2.22 -4.53 0.06; Si(s) -0.85 -5.61 -0.24; Ni(s) -2.22 -3.61 -0.12"}}, "doubts": ["Some of these results are doubtful; see the notes after them."], "notes_on_the_results": {"doubts": ["cyclo[C(C)CCHCHCH]* moves an atom of the slab by 1.61 Å, so it doesn't simply lie on the face as that was cut."]}, "run_times": ["a search for a fragment's poses with the learned potential PET-MAD (101 atoms): 976 s on 16 vCPUs (AMD EPYC).", "a search for a step's saddles with the learned potential PET-MAD (101 atoms): 986 s on 16 vCPUs (AMD EPYC).", "rev-vdW-DF2 search for a saddle and its ends in our DFT code, with the learned potential PET-MAD choosing the steps, 2 runs (101 atoms): 465 to 938 s each on 16 vCPUs (AMD EPYC).", "rev-vdW-DF2 relaxation of a slab in our DFT code (90 atoms): 40 s on 16 vCPUs (AMD EPYC).", "rev-vdW-DF2 single point on a slab in our DFT code, with a search for lower electronic states, 3 runs (90 to 101 atoms): 27 to 436 s each on 16 vCPUs (AMD EPYC).", "r²SCAN+rVV10 single point on a slab in our DFT code, with a search for lower electronic states, 2 runs (90 to 101 atoms): 126 to 238 s each on 16 vCPUs (AMD EPYC).", "optB88-vdW single point on a slab in our DFT code, with a search for lower electronic states, 2 runs (90 to 101 atoms): 44 to 77 s each on 16 vCPUs (AMD EPYC).", "RPBE single point on a slab in our DFT code, with a search for lower electronic states, 2 runs (90 to 101 atoms): 29 to 71 s each on 16 vCPUs (AMD EPYC).", "searches for saddles and their ends with a learned potential, and not DFT (101 atoms): 10 s on one shared H100.", "rev-vdW-DF2 force constants of an adsorbate by finite differences in our DFT code, 2 runs (101 atoms): 790 to 847 s each on 16 vCPUs (AMD EPYC)."]}